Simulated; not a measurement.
{"formula": "La8AuIn2", "space_group": "C2/m", "property": "Mössbauer parameters", "of": {"nucleus": "197Au"}, "method": {"name": "r²SCAN", "program": "dft", "known_error": "Those of linear gold(I) were 11 to 38% too small, and those of square-planar gold(III) up to 1.9 mm/s off, most of all where the measured one is near zero."}, "notes": ["Spin–orbit coupling is left out, which can move the gradients at and beside Au and In. In our tests it moved some heavy elements' by next to nothing, and Bi's in Bi₂Se₃ by over half.", "The line was fitted to shifts from −1.47 to +2.45 mm/s, so one outside that range may be further off."], "structure": {"cell": {"a": 19.295, "b": 5.545, "c": 6.977, "beta": 105.53}, "sites": [["La", "4i", 0.0937, 0, 0.4394], ["La", "4i", 0.1566, 0, 0.9514], ["La", "4i", 0.2892, 0, 0.7506], ["La", "4i", 0.4905, 0, 0.2236], ["Au", "2a", 0, 0, 0], ["In", "4i", 0.3221, 0, 0.2986]], "relaxed_in": "r²SCAN", "starting_structure": "a calculated one from the Alexandria database"}, "values": {"sites": {"Au": {"isomer_shift_mm_per_s": null, "quadrupole_splitting_mm_per_s": 1.25, "Vzz_1e21_V_per_m2": 11.5, "asymmetry": 0.38, "Vzz_axis": "towards a neighbouring La"}}}, "ground_state": {"method": "r²SCAN", "program": "dft", "energy_above_hull_meV_per_atom": 34, "magnetic_order": "none"}, "notes_on_the_results": {"notes": ["The parameters are for atoms at rest. Velocities are for the γ ray of 77.3 keV. The splitting has the sign of eQVzz, for the ground level's tabulated quadrupole moment Q of +547 mb (Stone, IAEA, INDC(NDS)-0833, 2021).", "At Au the isomer shift comes out as +7.16 mm/s.", "By Löwdin's projections in the DFT code, Au's d orbitals hold 9.52 electrons, and dxy + dx²−y² − (dxz + dyz)/2 − dz² is 0.00, with z along the axis of Vzz. These counts move charge from anions to cations, so they compare only between sites with like neighbours, and to about 0.03 electron. A positive imbalance makes Vzz more positive, but uneven p orbitals, which aren't counted, often outweigh it.", "The isomer shift is against a source in Pt, from the density at the nucleus by a straight line that is fitted to the measured shifts of 12 sites. It misses those by nearly a fifth of their range, so the shift isn't given as a value."]}, "run_times": {"this_property": ["r²SCAN single point with electric field gradients (11 atoms, 576 k-points): 84 s on 4 vCPUs (Intel Xeon).", "r²SCAN single point with electric field gradients on a coarser k-mesh as a check (11 atoms, 240 k-points): 63 s on 4 vCPUs (Intel Xeon).", "r²SCAN single point (11 atoms, 240 k-points): 21 s on 16 vCPUs (AMD EPYC).", "Together these used 15 vCPU-minutes."]}}